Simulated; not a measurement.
{"formula": "Rb3NaNp2Te6", "space_group": "C2/m", "property": "relaxed structure and formation energy", "method": {"name": "r²SCAN+rVV10", "program": "dft", "known_error": "On compounds of Pa to Cm in our tests, with or without rVV10, it missed over 50 measured formation enthalpies by 0.07 to 0.08 eV per atom and 147 volumes by 2.2% on average."}, "notes": ["A learned potential took the relaxation's first steps, and DFT finished it. No distortion of lower symmetry was looked for, except any that an order of spins or orbitals brings, so the crystal may be unstable against one.", "The values with spin–orbit coupling rest on a further run, with no atom moved and the spins started along c. All the others leave it out. With Pa to Cm we haven't tested the coupling's effect on the formation energy against measurement, and it can differ much between functionals and between programs.", "The hull is built from a list of measured and predicted phases of these elements, in the same method. Most of those were relaxed by a learned potential and then loosely by DFT, which in a few left the potential's cell as it was.", "In our tests the cohesive energies of Th to Cm missed by up to 1 eV per atom.", "A label such as Rb1 counts that element's sites, in the structure's order.", "The formation energy is relative to bcc Rb, bcc Na, α-Np and trigonal Te.", "Our list of phases has no other structure of this formula, so none was compared.", "A partly filled 5f shell has several states in r²SCAN, and a calculation can end in one that is up to 0.1 eV per atom above the lowest, with another gap and another ranking of the magnetic orders.", "The moments on neptunium are the spins alone, without the orbital moment, which opposes the spin and is usually as large or larger. The real moments on neptunium, and their order, may be quite different, or they may vanish.", "Neptunium has no stable isotope, so this crystal is radioactive.", "Its gap is called direct or indirect in the zone of the magnetic cell, which is twice as large as the crystal's primitive cell and folds its bands.", "With moments on an open 5f shell, the gap in r²SCAN+rVV10 was typically one to two thirds of HSE06's in our tests, both without spin–orbit coupling, which may narrow them.", "With spin–orbit coupling a gap in r²SCAN+rVV10 is usually too narrow, so it needn't be nearer the real one than the gap without.", "r²SCAN+rVV10 can choose the wrong magnetic order, or give one to a crystal that really has none."], "caution": "Some of these results are doubtful; see the notes after them.", "values": {"formation_energy_eV_per_atom": -1.247, "energy_above_hull_meV_per_atom": 27, "cohesive_energy_eV_per_atom": 3.62, "band_gap_eV": 0.95, "gap_is_direct": false, "least_direct_gap_eV": 0.96, "density_g_per_cm3": 5.55, "volume_Å3_per_atom": 37.88, "magnetic_order": "antiferromagnetic", "kind_of_order_is_decided_in_this_method": true, "net_moment_μB_per_formula_unit": 0.0, "formation_energy_with_spin_orbit_eV_per_atom": -1.239, "band_gap_with_spin_orbit_eV": 0.76, "dimensions_of_bonding": 3, "is_polar": false, "nearest_neighbours_Å": {"Np–Te": 3.07, "Na–Te": 3.24, "Rb–Te": 3.55}, "neighbours": {"Rb1": "6 Te (2 at 3.55 and 4 at 3.68 Å) [RbTe₆ octahedron, angles 76 to 104°]", "Rb2": "6 Te (2 at 3.59, 2 at 3.63 and 2 at 3.69 Å) [RbTe₆ octahedron, angles 75 to 107°]", "Na": "6 Te (2 at 3.24 and 4 at 3.28 Å) [NaTe₆ octahedron, angles 84 to 96°]", "Np": "6 Te at 3.07 Å [NpTe₆ octahedron, angles 83 to 93°]", "Te1": "2 Np at 3.07 Å, 1 Na at 3.24 Å and 3 Rb (1 at 3.55 and 2 at 3.63 Å)", "Te2": "2 Np at 3.07 Å, 1 Na at 3.28 Å and 3 Rb (1 at 3.59, 1 at 3.68 and 1 at 3.69 Å)"}, "lowest_mixture_of_other_formulas": [{"formula": "RbNpTe2", "space_group": "R-3m", "share_of_atoms": 0.667, "formation_energy_eV_per_atom": -1.432, "structure_is_from": "Alexandria"}, {"formula": "Rb2Te3", "space_group": "Pnma", "share_of_atoms": 0.208, "formation_energy_eV_per_atom": -0.872, "structure_is_from": "the Materials Project"}, {"formula": "Na2Te", "space_group": "Fm-3m", "share_of_atoms": 0.125, "formation_energy_eV_per_atom": -1.104, "structure_is_from": "the Materials Project"}], "energy_above_that_mixture_meV_per_atom": 27}, "structure": {"cell": {"a": 7.925, "b": 13.712, "c": 8.767, "beta": 107.39}, "sites": [["Rb", "2a", 0, 0, 0], ["Rb", "4g", 0, 0.3427, 0], ["Na", "2d", 0, 0.5, 0.5], ["Np", "4h", 0, 0.1677, 0.5], ["Te", "4i", 0.2142, 0, 0.698], ["Te", "8j", 0.2449, 0.3231, 0.7037]], "relaxed_in": "r²SCAN+rVV10", "before_relaxation": {"source": "a calculated one from the Alexandria database", "space_group": "C2/m", "cell": {"a": 7.991, "b": 13.838, "c": 8.871, "beta": 107.44}, "sites": [["Rb", "2a", 0, 0, 0], ["Rb", "4g", 0, 0.3416, 0], ["Na", "2d", 0, 0.5, 0.5], ["Np", "4h", 0, 0.1674, 0.5], ["Te", "4i", 0.2103, 0, 0.6959], ["Te", "8j", 0.2451, 0.3217, 0.6995]]}}, "notes_on_the_results": {"notes": ["Through its 6 Te, Na shares edges with 6 Np. Through its 6 Te, Np shares edges with 3 Na and 3 Np. That count leaves out Rb.", "Its band edges weren't searched for again with spin–orbit coupling, so its gap with that may be too wide."]}, "run_times": {"relaxation_and_ground_state": ["The learned potential PET-OMat, first guess at the structure, which DFT may not use (12 atoms): 8 s on 4 vCPUs (Intel Xeon).", "r²SCAN+rVV10 single point (12 atoms, 3×3×3 k-mesh, spin-polarised): 2.8 min on 4 vCPUs (Intel Xeon).", "r²SCAN+rVV10 single point, 16 runs (spin-polarised): from 37 s (12 atoms, 120 k-points, light settings) to 6.6 min (24 atoms, 48 k-points, light settings) on 16 vCPUs, summing to 40 min.", "r²SCAN+rVV10 single point (24 atoms, 64 k-points, spin-polarised, light settings): 10 min on 32 vCPUs (AMD EPYC).", "r²SCAN+rVV10 relaxation, 4 runs (spin-polarised): from 2.8 min (12 atoms, 192 k-points, 2 steps) to 18 min (24 atoms, 48 k-points, 2 steps) on 16 vCPUs, summing to 36 min.", "r²SCAN+rVV10 single point with band energies, 2 runs (24 atoms, 48 k-points, spin-polarised): 21 min (bands at 117 k-points) and 23 min (bands at 71 k-points) on 32 vCPUs (Intel Xeon).", "r²SCAN+rVV10 single point with band energies (24 atoms, 18 k-points, bands at 14 k-points, spin-polarised): 11 min on 16 vCPUs (AMD EPYC).", "r²SCAN+rVV10+SOC single point with band energies (24 atoms, 18 k-points, bands at 14 k-points): 25 min on 16 vCPUs (AMD EPYC).", "Together these used 59 vCPU-hours."]}}